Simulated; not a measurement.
{"formula": "Fe3Ir", "space_group": "Fm-3m", "property": "orbital make-up of the electronic states", "method": {"name": "r²SCAN, with Löwdin's projections of the states", "program": "our DFT code", "known_error": "In our tests on 61 crystals, our DFT code and VASP agreed within 0.05 eV on a centre and 1 point on a share nine times in ten, but another choice of orbitals often changes a share by 10 to 60% of itself, and typically moves a centre by 0.1 eV, or by 0.3 for an early metal's d and 0.7 for a metal's p."}, "notes": ["Our DFT code projects the states on free atoms' orbitals, made orthogonal by Löwdin's method, and our own script averages over energy, so counts and shares are approximate.", "A shell's centre is the mean energy of the middle 80% of its filled states, over all its element's atoms, and its marks are the means around their 10% and 90% points. Its count includes its share of the bonds, so a formally empty shell has one too.", "Energies are from the Fermi level, and states are counted down to −12 eV. A shell may have gaps between its marks, so its centre is a mean and needn't be a level. Weight in a distant band can pull a mark far out, and the centre too.", "Densities of states are of both spins, and are converged to about 5%, except beside narrow peaks and in dips. Those at the Fermi level are averaged over about 0.1 eV, so beside a steep edge they take in its tail.", "The rest of the states lies in shells that aren't named, such as most elements' outer s, or in no orbital, as between the atoms. Most metals' empty p shells aren't projected on, so their neighbours' counts and shares take in part of that weight.", "These states are calculated without spin–orbit coupling, which would split Ir 5d.", "The remaining notes are on the crystal's structure and ground state.", "r²SCAN puts the magnetic metals Cr, Fe and Co too low in energy beside many of their compounds, so one that has been made can seem unstable, most of all where that element is among its competing phases.", "The magnetic orders were compared without spin–orbit coupling, which is strong on Ir, and can change which is lowest.", "r²SCAN can give a metal moments that are too large, or that the real one lacks, and can choose the wrong order."], "values": {"filled_shells": {"Fe 3d": {"electrons_per_atom": 6.7, "centre_eV": -2.79, "lower_mark_eV": -5.1, "upper_mark_eV": -0.8}, "Ir 5d": {"electrons_per_atom": 8.1, "centre_eV": -3.33, "lower_mark_eV": -5.4, "upper_mark_eV": -1.0}}, "states_at_the_fermi_level_per_eV_per_atom": 0.28, "mean_states_per_eV_per_atom_in_ranges_from_the_fermi_level": {"−1.5 to 0 eV": 1.19, "−0.3 to 0 eV": 0.33, "0 to 0.3 eV": 0.33, "0 to 1.5 eV": 0.61}, "shares_at_the_fermi_level_percent": {"Fe 3d": 64, "Ir 5d": 18, "the rest": 18}, "states_at_the_fermi_level_per_eV_per_atom_of_its_element": {"Fe 3d": 0.24, "Ir 5d": 0.2}}, "structure": {"cell": {"a": 5.882}, "sites": [["Fe", "4a", 0, 0, 0], ["Fe", "8c", 0.25, 0.25, 0.25], ["Ir", "4b", 0.5, 0.5, 0.5]], "relaxed_in": "r²SCAN", "starting_structure": "a calculated one from the Alexandria database"}, "ground_state": {"method": "r²SCAN", "program": "our DFT code", "energy_above_hull_meV_per_atom": 7, "magnetic_order": "ferromagnetic"}, "notes_on_the_results": {"notes": ["Within 1.5 eV of the Fermi level the density of states, per eV and atom and averaged over about 0.1 eV, is highest (2.27) at −0.90 eV. It stays above half of that from −1.13 to −0.53 eV. Within 1.5 eV of the Fermi level it is lowest (0.28) at the Fermi level.", "The remaining notes are on the crystal's structure and ground state.", "The crystal lies 7 meV per atom above another structure of this formula, one built by analogy with a form of Fe₃Co, in space group P4/mmm."]}, "run_times": {"this_property": ["Our DFT code, r²SCAN single point with density of states (4 atoms, 11×11×11 k-mesh, 19×19×19 k-mesh for the density of states, spin-polarised): 23 s on 4 vCPUs (AMD EPYC)."]}}